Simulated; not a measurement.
{"formula": "Cd3SiO5", "space_group": "P4/nmm", "property": "infrared spectrum", "method": {"name": "r²SCAN, from the harmonic vibrations at Γ and the Born charges", "program": "dft", "known_error": "In our tests of r²SCAN on 200 measured infrared and Raman lines of 41 crystals, half of the frequencies were within 1.6% and nine in ten within 7%, soft ones worst, but no intensity was compared with a measurement."}, "notes": ["By symmetry, the optical modes are 4A1g + 3B1g + B2g + 6Eg, seen in Raman spectra alone; 6A2u + 8Eu, seen in infrared spectra alone; and 2A1u + A2g + 3B1u + 3B2u, seen in neither.", "Only a few kinds of bond are examined in naming a mode's motion, so it may also stretch others.", "The lines are at their harmonic, transverse frequencies. Stability away from Γ wasn't calculated. Intensities are areas, averaged over directions and for a mole of the formula as it's written. A relative one has the largest as 100, and is null where symmetry forbids the line. Brackets give the direction of the field that is absorbed. Only the main shares of the kinetic energy are given.", "The remaining notes are on the crystal's structure and ground state.", "The gap of an oxide of Zn, Cd, In or tetravalent Sn in r²SCAN is often half the real one."], "structure": {"origin_choice": 2, "cell": {"a": 6.827, "c": 4.997}, "sites": [["Cd", "2c", 0.25, 0.25, 0.4647], ["Cd", "4d", 0, 0, 0], ["Si", "2b", 0.75, 0.25, 0.5], ["O", "2c", 0.25, 0.25, 0.8938], ["O", "8i", 0.25, 0.5607, 0.3008]], "relaxed_in": "r²SCAN", "starting_structure": "a calculated one from the Materials Project"}, "values": {"infrared_active_lines": 14, "strongest_line_cm-1": 895, "its_intensity_km_per_mol": 1722, "total_intensity_km_per_mol": 5678, "highest_polar_longitudinal_frequency_cm-1": 1012, "lines": [{"frequency_cm-1": 44, "symmetry": "B1u", "relative_intensity": null, "raman_active": false, "kinetic_energy": "Cd 100%"}, {"frequency_cm-1": 68, "symmetry": "Eu (⊥ c)", "relative_intensity": 9, "raman_active": false, "kinetic_energy": "Cd 92%"}, {"frequency_cm-1": 83, "symmetry": "A1u", "relative_intensity": null, "raman_active": false, "kinetic_energy": "Cd 97%"}, {"frequency_cm-1": 93, "symmetry": "Eg", "relative_intensity": null, "raman_active": true, "kinetic_energy": "Cd 83%"}, {"frequency_cm-1": 94, "symmetry": "Eu (⊥ c)", "relative_intensity": 0, "raman_active": false, "kinetic_energy": "Cd 92%"}, {"frequency_cm-1": 112, "symmetry": "B1u", "relative_intensity": null, "raman_active": false, "kinetic_energy": "Cd 92%"}, {"frequency_cm-1": 127, "symmetry": "A1g", "relative_intensity": null, "raman_active": true, "kinetic_energy": "Cd 94%"}, {"frequency_cm-1": 142, "symmetry": "A2u (∥ c)", "relative_intensity": 1, "raman_active": false, "kinetic_energy": "Cd 97%"}, {"frequency_cm-1": 153, "symmetry": "Eu (⊥ c)", "relative_intensity": 3, "raman_active": false, "kinetic_energy": "Cd 94%"}, {"frequency_cm-1": 154, "symmetry": "A2g", "relative_intensity": null, "raman_active": false, "kinetic_energy": "O 100%", "motion": "turns SiO₄ groups"}, {"frequency_cm-1": 155, "symmetry": "Eg", "relative_intensity": null, "raman_active": true, "kinetic_energy": "O 93%", "motion": "stretches Cd–O"}, {"frequency_cm-1": 156, "symmetry": "A2u (∥ c)", "relative_intensity": 2, "raman_active": false, "kinetic_energy": "Cd 85%"}, {"frequency_cm-1": 169, "symmetry": "B2u", "relative_intensity": null, "raman_active": false, "kinetic_energy": "Cd 100%"}, {"frequency_cm-1": 184, "symmetry": "B1g", "relative_intensity": null, "raman_active": true, "kinetic_energy": "O 72%, Si 28%", "motion": "shifts SiO₄ groups"}, {"frequency_cm-1": 215, "symmetry": "Eu (⊥ c)", "relative_intensity": 74, "raman_active": false, "kinetic_energy": "O 70%, Cd 27%", "motion": "stretches Cd–O"}, {"frequency_cm-1": 261, "symmetry": "A2u (∥ c)", "relative_intensity": 27, "raman_active": false, "kinetic_energy": "O 47%, Cd 36%, Si 17%", "motion": "shifts SiO₄ groups"}, {"frequency_cm-1": 262, "symmetry": "Eu (⊥ c)", "relative_intensity": 2, "raman_active": false, "kinetic_energy": "O 74%, Si 17%", "motion": "stretches Cd–O"}, {"frequency_cm-1": 296, "symmetry": "Eg", "relative_intensity": null, "raman_active": true, "kinetic_energy": "O 66%, Si 21%", "motion": "shifts SiO₄ groups"}, {"frequency_cm-1": 312, "symmetry": "B1u", "relative_intensity": null, "raman_active": false, "kinetic_energy": "O 91%", "motion": "turns SiO₄ groups"}, {"frequency_cm-1": 313, "symmetry": "Eu (⊥ c)", "relative_intensity": 1, "raman_active": false, "kinetic_energy": "O 91%", "motion": "turns SiO₄ groups"}, {"frequency_cm-1": 327, "symmetry": "Eg", "relative_intensity": null, "raman_active": true, "kinetic_energy": "O 89%", "motion": "stretches Cd–O"}, {"frequency_cm-1": 364, "symmetry": "A1u", "relative_intensity": null, "raman_active": false, "kinetic_energy": "O 97%", "motion": "bends SiO₄ groups"}, {"frequency_cm-1": 435, "symmetry": "B2g", "relative_intensity": null, "raman_active": true, "kinetic_energy": "O 100%", "motion": "bends SiO₄ groups"}, {"frequency_cm-1": 435, "symmetry": "B2u", "relative_intensity": null, "raman_active": false, "kinetic_energy": "O 100%", "motion": "bends SiO₄ groups"}, {"frequency_cm-1": 438, "symmetry": "A1g", "relative_intensity": null, "raman_active": true, "kinetic_energy": "O 95%", "motion": "stretches Cd–O"}, {"frequency_cm-1": 464, "symmetry": "A2u (∥ c)", "relative_intensity": 13, "raman_active": false, "kinetic_energy": "O 94%", "motion": "stretches Cd–O"}, {"frequency_cm-1": 486, "symmetry": "Eu (⊥ c)", "relative_intensity": 25, "raman_active": false, "kinetic_energy": "O 70%, Si 28%", "motion": "bends SiO₄ groups"}, {"frequency_cm-1": 488, "symmetry": "A1g", "relative_intensity": null, "raman_active": true, "kinetic_energy": "O 100%", "motion": "bends SiO₄ groups"}, {"frequency_cm-1": 500, "symmetry": "Eg", "relative_intensity": null, "raman_active": true, "kinetic_energy": "O 81%, Si 19%", "motion": "bends SiO₄ groups"}, {"frequency_cm-1": 511, "symmetry": "B1g", "relative_intensity": null, "raman_active": true, "kinetic_energy": "O 72%, Si 28%", "motion": "bends SiO₄ groups"}, {"frequency_cm-1": 531, "symmetry": "A2u (∥ c)", "relative_intensity": 16, "raman_active": false, "kinetic_energy": "O 71%, Si 28%", "motion": "bends SiO₄ groups"}, {"frequency_cm-1": 850, "symmetry": "B2u", "relative_intensity": null, "raman_active": false, "kinetic_energy": "O 100%", "motion": "stretches Si–O symmetrically"}, {"frequency_cm-1": 863, "symmetry": "A1g", "relative_intensity": null, "raman_active": true, "kinetic_energy": "O 100%", "motion": "stretches Si–O symmetrically"}, {"frequency_cm-1": 895, "symmetry": "Eu (⊥ c)", "relative_intensity": 100, "raman_active": false, "kinetic_energy": "O 59%, Si 41%", "motion": "stretches Si–O antisymmetrically"}, {"frequency_cm-1": 898, "symmetry": "Eg", "relative_intensity": null, "raman_active": true, "kinetic_energy": "O 59%, Si 41%", "motion": "stretches Si–O antisymmetrically"}, {"frequency_cm-1": 898, "symmetry": "B1g", "relative_intensity": null, "raman_active": true, "kinetic_energy": "O 56%, Si 44%", "motion": "stretches Si–O antisymmetrically"}, {"frequency_cm-1": 952, "symmetry": "A2u (∥ c)", "relative_intensity": 55, "raman_active": false, "kinetic_energy": "O 60%, Si 40%", "motion": "stretches Si–O antisymmetrically"}]}, "ground_state": {"method": "r²SCAN", "program": "dft", "energy_above_hull_meV_per_atom": 1, "magnetic_order": "none"}, "notes_on_the_results": {"notes": ["The Born charges, as means over directions and each element's atoms, are 2.41 for Cd, 3.20 for Si and −2.08 for O. A line's dipole needn't follow from the mean Born charges, since their principal values run from −2.78 to −1.71 for O."]}, "run_times": {"this_property": ["r²SCAN DFPT Γ-point phonons, permittivity and Born charges with their ground state (18 atoms, 72 k-points, further k-points of its own for the field's response): 83 s on 16 vCPUs (AMD EPYC)."]}}